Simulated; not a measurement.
{"formula": "Ba3Hf2O7", "space_group": "I4/mmm", "property": "point defect", "of": {"defect": "La on Ba's site", "site": ["Ba", "4e", 0, 0, 0.1861]}, "method": {"name": "r²SCAN supercell at one k-point, searched from several starting structures in PBEsol, relaxed in VASP, given its energies by single points in our DFT code, corrected for its size, and set against HSE06's band edges", "program": "VASP 6.6.1 for the supercells' structures, with our DFT code for their energies, our DFT code for the band edges and the permittivity, and pydefect 0.10.1 for the correction", "known_error": "Twenty donors' levels were 0.15 eV from measured ones on average, but the seven deeper than 0.1 eV were 0.4 off and the worst 1.4; formation energies were 0.5 eV off for Schottky and Frenkel pairs, nearly all in halides, and a like calculation of neutral oxygen vacancies was 0.8 eV off. All those tests but the oxygen vacancies' had VASP's energies for the supercells, and not our DFT code's. The cells weren't relaxed again in our DFT code, which would usually change the energies only slightly."}, "notes": ["Charges from +1 to −1 were calculated, in a supercell of 108 atoms whose images lie 12.5 Å apart. There, at one mean-value k-point, away from Γ, VASP relaxed eleven defect structures with PBEsol, and then, with r²SCAN, the best at each charge that the defect held. A relaxation stops, often at its first step in the second functional, once it is predicted to gain under 4 meV more in the first or 8 meV in the second, and that gain is counted. One that runs out of steps may have up to 50 meV left. The size correction (after Kumagai and Oba) uses a static permittivity of 22 to 34 by axis. Of two sites it is on the one that is lowest at a charge of +1, by 0.35 eV in PBEsol. Its other charges were started only there, and on another site its levels may differ.", "The remaining notes are on the crystal's structure and ground state.", "The gap in r²SCAN is typically 20 to 30% too narrow, by our tests."], "caution": "Some of these results are doubtful; see the notes after them.", "structure": {"cell": {"a": 4.174, "c": 21.815}, "sites": [["Ba", "2a", 0, 0, 0], ["Ba", "4e", 0, 0, 0.1861], ["Hf", "4e", 0, 0, 0.4032], ["O", "2b", 0, 0, 0.5], ["O", "4e", 0, 0, 0.3078], ["O", "8g", 0, 0.5, 0.0958]], "relaxed_in": "r²SCAN", "starting_structure": "a calculated one from the Materials Project"}, "values": {"host_band_gap_eV": 5.19, "stable_charges": [1, 0], "further_charges_may_be_stable": true, "transition_levels": [{"charges": "+1/0", "above_valence_band_eV": null, "below_conduction_band_eV": null}], "formation_energy_with_fermi_level_at_valence_band_top_eV": {"+1": -3.43, "0": null}, "formation_energy_with_fermi_level_in_mid_gap_eV": -0.84, "growth_for_these_energies": {"favours_the_defect": "most", "chemical_potentials_from_elements_at_0_K_eV": {"La": -0.65, "Ba": 0.0}, "in_equilibrium_with": ["elemental Ba", "solid Ba₄Hf₃O₁₀ from the Materials Project", "solid La₂O₃ from the Materials Project"]}, "unpaired_electrons": {"+1": 0, "0": 1}}, "ground_state": {"method": "r²SCAN", "program": "our DFT code", "energy_above_hull_meV_per_atom": 0, "magnetic_order": "none"}, "notes_on_the_results": {"notes": ["Aligned by the mean electrostatic potential, HSE06's valence-band top lies 0.71 eV below r²SCAN's, and its conduction-band bottom 0.33 eV above r²SCAN's, whose gap is 4.14 eV with the supercell's settings. These values leave out spin–orbit coupling, which narrows the ground state's gap by 0.04 eV. Unless it is said below, a deep level stays put while those edges move, so its depth changes by that edge's shift.", "The formation energies and levels are from single points in our DFT code with r²SCAN, at the same k-point, on the structures that VASP relaxed: the perfect cell's and the defect's at a charge of +1, and also as the trapped electron distorts it. The elements' energies are our DFT code's too, as the chemical potentials are. The structures, the spins, the orbitals that decide which states count and the relaxation that follows a capture are VASP's. So are r²SCAN's own gap and band edges above.", "It isn't known whether the defect can turn negative.", "At a charge of +1, it has 9 O at 2.60 to 2.82 Å, where Ba had 9 O at 2.66 to 2.95 Å. At a charge of 0 the defect has the localised electron. 96% of its orbital is on one La. The La's 9 bonds to O, of 2.60 to 2.82 Å, lengthen by between 0.01 and 0.31 Å.", "The following capture's numbers are only for information, and aren't settled, since the energy of one of its two charges isn't. At a charge of 0 the defect can capture a hole from the valence-band top, which frees 4.48 eV. The atoms then move, by 3.1 amu^½ Å in mass-weighted distance, and give 1.03 eV to phonons, so the emission peaks at 3.45 eV. Of that relaxation, 0.35 eV is the correction for the cell's size, mostly for the ions' polarisation beyond it. The motion and its forces are only those within the cell. By the forces that set off that motion, the phonons' mean energy is 46 meV, and so the Huang–Rhys factor is 23. That makes the band 0.51 eV wide at half its height in the cold, and 0.61 eV at 300 K. The two states' parabolas cross 2.9 eV up, which is the classical barrier to capture without light. Any error in HSE06's gap passes into these energies.", "Where La has a partly filled d or f shell, its levels are less sure, since r²SCAN misplaces such a shell. At a charge of −1 the extra electrons spread widely from each of the search's usual starting structures that settled in PBEsol, whose conduction band lies too low. So four distorted starting structures were relaxed again at a k-point where that band lies 0.19 eV higher. The lowest structure that kept those electrons localised gave no such state back at the usual k-point, with its atoms held. A DX centre isn't ruled out.", "At a charge of 0 the electron settles on La, whose empty 4f levels r²SCAN puts too low, so that charge's energy and levels aren't settled.", "These numbers aren't settled, and are only for information. With the Fermi level at the valence-band top, the formation energy came out at 1.05 eV at a charge of 0. A localised carrier's energy is from an orbital of the distorted cell without it, and moves with its band edge from r²SCAN to HSE06. Counted from the valence-band top, the runs put the level (+1/0) at 4.48 eV.", "O₂ is taken as no richer than at 1000 K and 1 bar, and all else is at 0 K. With the Fermi level less than 3.43 eV above the valence-band top its energy is below zero, so it would form until it had pushed the Fermi level back.", "Only the nearest neighbours are listed, so longer bonds may be left out. HSE06 often makes so wide a gap too narrow, by a few tenths of an eV or, in the widest, by over 2 eV, so levels may lie further from one edge or both than is given, and one just inside the true gap may be missed. The edges' error also passes into the formation energies of charged states, and of those with a shallow or localised carrier.", "Since r²SCAN puts La's 4f levels too low, the charge of 0 may not be stable at all."]}, "run_times": {"this_property": ["Our DFT code, r²SCAN single point, 4 runs: from 14 s (12 atoms, 64 k-points) to 2.4 min (108 atoms, 1 k-point, charged cell) on 4 vCPUs, summing to 5.3 min.", "Our DFT code, HSE06 single point with band energies (12 atoms, 25 k-points, bands at 5 k-points): 24 s on 16 vCPUs (AMD EPYC).", "Our DFT code, r²SCAN single point with band energies (12 atoms, 147 k-points, bands at 4 k-points): 14 s on 4 vCPUs (Intel Xeon Platinum 8488C).", "Our DFT code, r²SCAN DFPT Γ-point phonons, permittivity and Born charges with their ground state (12 atoms, 64 k-points, further k-points of its own for the field's response): 27 s on 16 vCPUs (Intel Xeon).", "pydefect, finite-size charge corrections, 17 runs: 2 to 4 s each on 4 vCPUs, summing to 44 s.", "Our DFT code, r²SCAN single point with band energies (12 atoms, 147 k-points, bands at 19 k-points): 28 s on 4 vCPUs (Intel Xeon).", "Its runs, timed or not, include those on the perfect crystal, and any on an element, but not those behind its hull of competing phases."]}}